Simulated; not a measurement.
{"formula": "NaLiSn2Br6", "space_group": "R3", "property": "Bader charges", "method": {"name": "r²SCAN+rVV10, with Bader's analysis of the density", "program": "our DFT code", "known_error": "In our tests on over 100 crystals, our DFT code's and VASP's mean charges of an element differed by 0.01 e in the median, and by about 0.3 e at most, in perchlorates, where our DFT code's match a calculation with all the electrons."}, "notes": ["A Bader charge is not an oxidation state: in a salt it's usually smaller, and in an alloy it also counts how the atoms share the space.", "Our own script averages the atoms' charges, and gives any maximum of the density on a bond between two like atoms of a non-metal or metalloid to those atoms.", "The values leave out spin–orbit coupling.", "The remaining notes are on the crystal's structure and ground state.", "The gap of a halide in r²SCAN+rVV10 is typically 25 to 35% too narrow, by our tests.", "With spin–orbit coupling a gap in r²SCAN+rVV10 is usually too narrow, so it needn't be nearer the real one than the gap without."], "structure": {"cell": {"a": 7.388, "c": 19.436}, "sites": [["Na", "3a", 0, 0, 0], ["Li", "3a", 0, 0, 0.4994], ["Sn", "3a", 0, 0, 0.3104], ["Sn", "3a", 0, 0, 0.811], ["Br", "9b", 0.0576, 0.3407, 0.5678], ["Br", "9b", 0.0619, 0.7007, 0.0715]], "relaxed_in": "r²SCAN+rVV10", "starting_structure": "a calculated one from the Alexandria database"}, "values": {"mean_charges_e": {"Na": 0.87, "Li": 0.91, "Sn": 1.2, "Br": -0.7}, "mean_basin_volumes_Å3": {"Na": 9.1, "Li": 4.0, "Sn": 25.6, "Br": 39.6}}, "ground_state": {"method": "r²SCAN+rVV10", "program": "our DFT code", "energy_above_hull_meV_per_atom": 33, "magnetic_order": "none"}, "run_times": {"this_property": ["Our DFT code, r²SCAN+rVV10 single point with Bader charges (10 atoms, 5×5×5 k-mesh): 18 s on 4 vCPUs (AMD EPYC)."]}}